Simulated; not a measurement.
{"formula": "Ag2PtF6", "space_group": "P4_2/mnm", "property": "Bader charges", "method": {"name": "r²SCAN, with Bader's analysis of the density", "program": "our DFT code", "known_error": "In our tests on over 100 crystals, our DFT code's and VASP's mean charges of an element differed by 0.01 e in the median, and by about 0.3 e at most, in perchlorates, where our DFT code's match a calculation with all the electrons."}, "notes": ["A Bader charge is not an oxidation state: in a salt it's usually smaller, and in an alloy it also counts how the atoms share the space.", "Our own script averages the atoms' charges, and gives any maximum of the density on a bond between two like atoms of a non-metal or metalloid to those atoms.", "The values leave out spin–orbit coupling.", "The remaining notes are on the crystal's structure and ground state.", "r²SCAN puts Cu's and Ag's filled d levels too high, so such a compound's gap is typically 1 to 2 eV too narrow, and can close."], "values": {"mean_charges_e": {"Ag": 0.87, "Pt": 1.98, "F": -0.62}, "mean_basin_volumes_Å3": {"Ag": 20.1, "Pt": 12.7, "F": 14.5}}, "structure": {"cell": {"a": 5.173, "c": 10.523}, "sites": [["Ag", "4e", 0, 0, 0.3376], ["Pt", "2a", 0, 0, 0], ["F", "4f", 0.2675, 0.2675, 0], ["F", "8j", 0.3214, 0.3214, 0.3614]], "relaxed_in": "r²SCAN", "starting_structure": "a calculated one from the Open Quantum Materials Database"}, "ground_state": {"method": "r²SCAN", "program": "our DFT code", "energy_above_hull_meV_per_atom": 0, "magnetic_order": "none"}, "run_times": {"this_property": ["Our DFT code, r²SCAN single point with Bader charges (18 atoms, 128 k-points): 19 s on 4 vCPUs (AMD EPYC)."]}}